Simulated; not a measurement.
{"film": "organosilicate glass (SiCOH) with one methyl group to each Si", "guest": "Ca", "method": "Plane-wave PAW DFT in our DFT code, at Γ, in fixed periodic cells with one added atom of the guest. Many starts were proposed by a learned potential, and r²SCAN found every structure here, with a cutoff of 330 eV, coarse grids and a held total spin. Energies are single points at those structures, with a free spin and the program's search for lower electronic states, in r²SCAN, r²SCAN+rVV10 and PBEsol at 570 eV, and in HSE06 and DD-PBE0 at 510 eV. (The cutoffs are smooth, and the program's warnings quote their upper ends, 10% higher.) Another method may prefer another site, spin or path than r²SCAN's. DD-PBE0 is PBE0 with 1/ε∞ of exact exchange, here 0.47. A full shell with a wide gap was tested for a magnetic state only in r²SCAN. There is no spin–orbit coupling, and no thermal or zero-point term. A cell's highest filled and lowest empty Kohn–Sham levels are given where they lie at the guest, shifted for its images, which can put them outside the gap.", "cells": "The film is modelled by 5 periodic cells, with no surface, which were chosen from 12 for a low energy and a wide gap. Each was built from chosen groups, with no dangling bond, by Wooten, Winer and Weaire's bond switching on our own rough springs, at a chosen 1.3 g/cm³, so its chemistry is assumed, and a deposited film has more defects. The learned potential PET-MAD-S 1.6 then relaxed each, with or without a brief anneal, and kept whichever of 70 or more local disturbances lowered it, and r²SCAN+rVV10 relaxed it to zero stress. This record uses 3 of them.", "check_against_measurements": "We found no measured energy of solution or charge level to check these against. Ten ions' bonds in silica, two silicate glasses and As₂Se₃ were a mean of 3.7% from those in X-ray absorption, and mostly too long, which missed our mark of 3%. The measured ions have compensating charges nearby, which these lack, and six are in a glass of another composition.", "known_errors": "Cells scatter by a median 0.14 eV, and in 10 trials another seed's first search moved the stablest energy by a mean of 0.15 eV (each about 6% of a typical one), and at worst by 0.65 eV. In cells four times as large, 9 energies at charge +1 moved by a mean of 0.02 eV (about 1%), 16 at +2 by 0.10 eV (2%), and 10 at higher charges by 0.25 eV (5%), and at worst by 0.53 eV. About a tenth of charged sites have a potential that is centred away from the guest, and can be further off. VASP's r²SCAN, at the same structures, differed from 21 energies of solution by a mean of 0.04 eV (1.5%). A search twice as hard found a site over 0.1 eV lower for 16 of 81 charges, and ended that much higher for 3. Real films have rarer and deeper sites, and other defects, than a few small cells do, and their density may differ.", "film_alone": {"atoms_in_a_cell": {"Si": 22, "C": 22, "O": 33, "H": 66}, "density_g_per_cm3": 1.5, "r²SCAN_permittivity_at_Γ_as_a_median_of_three_cells": {"static": 3.07, "optical": 2.14}, "gap_at_Γ_eV": {"r²SCAN": 6.06, "r²SCAN+rVV10": 5.91, "PBEsol": 5.47, "HSE06": 6.88, "DD-PBE0": 9.55}}, "definitions": "An energy of solution is that of moving one atom from its own crystal (fcc Ca, relaxed in each semilocal method on a dense mesh), or from the vacuum, to the lowest site found in a cell. Any electrons go to or from the middle of that method's gap. A real contact sets another Fermi level, and each eV higher adds the charge × 1 eV, so a negative energy needn't mean that the metal dissolves. A charge is the whole cell's, and needn't be the guest's oxidation state. Its images are corrected by Kumagai and Oba's scheme. Charges from 0 to +2 were tried. A learned potential relaxed over 100 starts in a cell, in its voids and its bonds, and at each charge r²SCAN relaxed the lowest few and some others. In cell 2 r²SCAN also started from low sites found there for Na. The guest replaces no atom, so a slow reaction with the film could end lower. A charge has values only if r²SCAN leaves no loose electron, hole or spin in the film in at least half of the cells, though the film's own bonds may take up or give a pair of electrons. A level under 0 or over the gap lies in a band. Two of the film's atoms count as bonded up to 0.33 Å over their covalent radii's sum, unless both are Si, Ge, B or P and they share two or more N, O or C neighbours. A bond is listed as broken or made only if their distance also changes by over 0.5 Å, and a metal's contacts with metals, Si or Ge aren't listed.", "stablest_charge_at_mid-gap": {"r²SCAN": "+2", "r²SCAN+rVV10": "+2", "PBEsol": "+2", "HSE06": "+2", "DD-PBE0": "+2"}, "its_mean_energy_of_solution_eV": {"from_its_crystal": {"r²SCAN": -0.7, "r²SCAN+rVV10": -0.97, "PBEsol": -0.67}, "from_the_free_atom": {"r²SCAN": -2.81, "r²SCAN+rVV10": -3.21, "PBEsol": -2.78, "HSE06": -2.74, "DD-PBE0": -3.4}}, "mean_charge_levels_over_the_valence_edge_eV": {"r²SCAN": {"+2/0": 3.38}, "r²SCAN+rVV10": {"+2/0": 3.37}, "PBEsol": {"+2/0": 3.07}, "HSE06": {"+2/0": 4.04}, "DD-PBE0": {"+2/0": 5.78}}, "methods_agree_on": {"the_stablest_charge": true, "the_sign_from_its_crystal": true, "the_sign_from_the_free_atom": true}, "by_charge": {"0": {"mean_from_its_crystal_eV": {"r²SCAN": 0.0, "r²SCAN+rVV10": -0.13, "PBEsol": 0.01}, "mean_from_the_free_atom_eV": {"r²SCAN": -2.1, "r²SCAN+rVV10": -2.37, "PBEsol": -2.1, "HSE06": -1.53, "DD-PBE0": -1.38}, "r²SCAN_lowest_sites": {"cell 1": {"from_its_crystal_eV": -0.12, "film's_bonds_changed": {"broken": {"Si–O": 1}}, "neighbours_Å": "O 2.12, O 2.37, O 2.39, O 2.47, O 2.58, O 2.60, O 2.62", "guest's_Bader_charge_e": 1.63, "cell's_moment_μB": 0, "highest_filled_level": {"over_the_film's_valence_edge_eV": 3.32, "share_on_the_guest": 0.0}, "atoms_within_3.6_Å_of_the_guest_xyz": "O -0.68 -1.65 1.14; O 0.62 -1.28 -1.90; O 2.36 -0.28 -0.25; O -1.51 0.04 -1.95; O 0.44 1.69 1.90; O -1.96 1.09 1.31; O 1.39 1.87 -1.21; Si 2.77 1.27 -0.50; Si -0.58 -0.95 -2.92; H 1.25 -2.87 0.27; Si 2.35 -1.53 -1.58; Si -1.08 1.73 2.54; Si -2.09 -2.34 1.21"}, "cell 2": {"from_its_crystal_eV": 0.47, "film's_bonds_changed": {"broken": {"Si–O": 1}}, "neighbours_Å": "O 2.08, O 2.32, O 2.34, O 2.65, O 2.68, O 2.94", "guest's_Bader_charge_e": 1.65, "cell's_moment_μB": 0, "highest_filled_level": {"over_the_film's_valence_edge_eV": 3.09, "share_on_the_guest": 0.0}, "atoms_within_3.6_Å_of_the_guest_xyz": "O -1.68 0.87 0.87; O -0.30 -0.46 -2.26; O -1.11 -1.99 -0.50; O 2.31 0.40 1.24; O 0.70 -1.24 2.27; O 0.50 2.65 -1.15; H 2.59 -0.84 -1.61; Si -1.56 -1.74 -2.20; Si 1.85 -0.15 2.73"}, "cell 3": {"from_its_crystal_eV": -0.35, "film's_bonds_changed": {"broken": {"Si–O": 1, "C–H": 1}, "made": {"Si–H": 1}}, "neighbours_Å": "O 2.12, O 2.49, C 2.55, O 2.62, O 2.67, O 2.71", "guest's_Bader_charge_e": 1.61, "cell's_moment_μB": 0, "highest_filled_level": {"over_the_film's_valence_edge_eV": 2.38, "share_on_the_guest": 0.09}, "atoms_within_3.6_Å_of_the_guest_xyz": "O -0.85 -1.38 1.36; O 0.64 1.89 1.49; C -1.13 0.90 -2.11; O -1.61 2.04 0.37; O 2.52 0.43 0.77; O 1.94 -1.90 -0.01; H -1.74 0.11 -2.56; H -0.47 1.31 -2.88; Si -2.07 2.15 -1.24; Si -0.81 2.69 1.60; Si 2.21 1.63 1.84; H -2.47 -2.11 -1.00; Si 3.25 -1.00 0.41; Si -0.64 -2.91 1.74"}}}, "+1": {"mean_from_its_crystal_eV": {"r²SCAN": 0.05, "r²SCAN+rVV10": -0.19, "PBEsol": 0.13}, "mean_from_the_free_atom_eV": {"r²SCAN": -2.05, "r²SCAN+rVV10": -2.43, "PBEsol": -1.97, "HSE06": -1.67, "DD-PBE0": -1.92}, "r²SCAN_lowest_sites": {"cell 1": {"from_its_crystal_eV": -0.19, "charge_correction_in_that_eV": 0.57, "film's_bonds_changed": {"broken": {"Si–O": 1}}, "neighbours_Å": "O 2.11, O 2.41, O 2.45, O 2.49, O 2.51, O 2.57, O 2.58", "guest's_Bader_charge_e": 1.63, "cell's_moment_μB": 1.0, "guest's_Hirshfeld_moment_μB": 0.01, "highest_filled_level": {"over_the_film's_valence_edge_eV": 0.78, "share_on_the_guest": 0.0}, "lowest_empty_level": {"over_the_film's_valence_edge_eV": 3.29, "share_on_the_guest": 0.0}, "atoms_within_3.6_Å_of_the_guest_xyz": "O -0.51 -1.83 0.91; O -1.39 -0.21 -1.95; O -1.83 0.90 1.36; O 0.58 1.44 1.95; O 1.57 1.56 -1.17; O 0.76 -1.50 -1.95; O 2.49 -0.61 -0.26; Si 2.93 0.97 -0.45; Si -0.94 1.53 2.61; Si 2.24 -1.89 -1.32; Si -0.50 -1.21 -2.94; Si -1.89 -2.55 1.14; Si -3.25 0.03 1.21; Si -2.93 0.40 -1.85; O -3.52 -0.01 -0.40; H 1.31 -3.27 0.41; O 3.02 1.62 1.02"}, "cell 2": {"from_its_crystal_eV": 0.39, "charge_correction_in_that_eV": 0.57, "film's_bonds_changed": "none", "neighbours_Å": "H 2.43, O 2.44, O 2.44, O 2.53, H 2.62, O 3.02", "guest's_Bader_charge_e": 1.11, "cell's_moment_μB": 1.0, "guest's_Hirshfeld_moment_μB": 0.54, "highest_filled_level": {"over_the_film's_valence_edge_eV": 3.59, "share_on_the_guest": 0.39}, "atoms_within_3.6_Å_of_the_guest_xyz": "H -0.85 2.23 0.46; O 2.36 -0.55 -0.28; O -1.13 -0.11 -2.17; O 0.66 -1.82 -1.63; H -0.48 1.52 2.08; C -1.26 1.93 1.43; H -2.06 1.20 1.32; O 2.27 1.98 -0.18; Si 0.02 -1.04 -2.94; Si 2.20 -2.02 -1.01; Si 3.31 0.75 0.15; H -2.02 -2.83 0.14; O 0.47 3.00 -1.72"}, "cell 3": {"from_its_crystal_eV": -0.05, "charge_correction_in_that_eV": 0.57, "film's_bonds_changed": "none", "neighbours_Å": "O 2.36, O 2.37, O 2.41, O 2.51", "guest's_Bader_charge_e": 1.1, "cell's_moment_μB": 1.0, "guest's_Hirshfeld_moment_μB": 0.57, "atoms_within_3.6_Å_of_the_guest_xyz": "O -1.77 -1.14 -1.07; O 1.93 -0.31 1.33; O -0.31 -0.04 2.39; O 0.40 -2.38 -0.70; H -2.32 1.77 -0.69; Si 1.30 -0.02 2.84; Si -1.07 -2.60 -1.43; H -2.94 1.14 0.86; C -3.12 1.19 -0.22; H 3.06 -0.44 -1.61; Si -3.31 -0.49 -0.96; O -2.58 -1.21 2.04; Si 3.25 -1.15 0.74"}}}, "+2": {"mean_from_its_crystal_eV": {"r²SCAN": -0.7, "r²SCAN+rVV10": -0.97, "PBEsol": -0.67}, "mean_from_the_free_atom_eV": {"r²SCAN": -2.81, "r²SCAN+rVV10": -3.21, "PBEsol": -2.78, "HSE06": -2.74, "DD-PBE0": -3.4}, "r²SCAN_lowest_sites": {"cell 1": {"from_its_crystal_eV": -1.29, "charge_correction_in_that_eV": 2.19, "film's_bonds_changed": "none", "neighbours_Å": "O 2.35, O 2.41, O 2.42, O 2.42, O 2.45, O 2.55, O 2.62", "guest's_Bader_charge_e": 1.66, "cell's_moment_μB": 0, "atoms_within_3.6_Å_of_the_guest_xyz": "O -1.58 -0.13 1.74; O -1.02 -1.42 -1.66; O 2.13 0.37 -1.08; O 0.77 0.60 2.22; O 0.21 1.87 -1.58; O 1.93 -1.60 0.45; O -2.10 0.83 -1.33; Si -2.53 -0.74 -1.53; Si 3.04 -0.47 0.01; Si -0.69 0.47 3.01; O -0.13 -3.03 0.80; Si 1.83 1.77 -1.91; Si -1.36 2.09 -2.08; Si 1.30 -3.08 0.02; O -3.14 -1.17 -0.09; Si -2.89 -1.14 1.52; O 3.23 0.50 1.30; O 1.04 -2.99 -1.58"}, "cell 2": {"from_its_crystal_eV": -0.25, "charge_correction_in_that_eV": 2.19, "film's_bonds_changed": "none", "neighbours_Å": "O 2.33, O 2.40, O 2.40, O 2.51, O 2.57, H 2.59, H 2.66", "guest's_Bader_charge_e": 1.69, "cell's_moment_μB": 0, "lowest_empty_level": {"over_the_film's_valence_edge_eV": 3.66, "share_on_the_guest": 0.37}, "atoms_within_3.6_Å_of_the_guest_xyz": "O -0.16 1.68 -1.61; O 1.51 -1.39 1.23; O -1.08 -1.13 -1.82; O 2.45 0.10 -0.55; O -2.49 -0.60 0.20; H -1.26 1.78 1.40; H 0.41 2.41 1.06; C -0.67 2.56 0.91; H -0.87 -0.12 2.81; Si -2.37 -1.77 -0.98; Si 2.82 -1.35 0.19; Si -1.06 2.87 -0.87; C 0.10 -0.22 3.33; H 0.67 0.71 3.21; Si 1.05 -1.71 2.82; Si 0.75 1.59 -3.01; O 0.51 0.05 -3.50; O -1.78 -3.06 -0.26"}, "cell 3": {"from_its_crystal_eV": -0.57, "charge_correction_in_that_eV": 2.18, "film's_bonds_changed": "none", "neighbours_Å": "O 2.34, O 2.35, O 2.43, O 2.43, O 2.57, H 2.61, H 2.66, O 2.79", "guest's_Bader_charge_e": 1.67, "cell's_moment_μB": 0, "lowest_empty_level": {"over_the_film's_valence_edge_eV": 3.52, "share_on_the_guest": 0.29}, "atoms_within_3.6_Å_of_the_guest_xyz": "O -0.31 1.80 1.46; O -1.36 0.03 -1.91; O 1.88 1.46 0.44; O 0.40 -1.72 -1.67; O 2.40 -0.75 -0.54; H -1.25 -1.60 1.65; H 0.37 -1.15 2.37; O -2.51 0.72 0.99; C -0.62 -1.57 2.55; H -1.25 2.73 -0.65; Si -0.90 -1.39 -2.65; Si 1.26 2.29 1.73; Si 3.16 0.69 -0.28; Si 2.06 -1.82 -1.75; Si -1.83 1.73 2.11; Si -2.54 1.21 -2.15"}}}}, "run_times": ["the guest's starting places, by geometry alone, 3 runs: 29 to 39 s each on 4 vCPUs (Intel Xeon).", "relaxations with a learned potential, and not DFT, 18 runs (144 atoms): 7 to 44 s each on one shared H100.", "relaxations at each charge, in r²SCAN at the searches' cutoff, in our DFT code, 3 runs (144 atoms): 1,003 to 1,516 s each on 8 vCPUs (AMD EPYC 9755).", "single points in r²SCAN, then r²SCAN+rVV10, then PBEsol, with the search for lower states, in our DFT code, 12 runs (143 to 144 atoms): 48 to 414 s each on 8 vCPUs (AMD EPYC, Intel Xeon).", "single points in HSE06, then DD-PBE0, with the search for lower states, in our DFT code, 3 runs (143 atoms): 13 to 17 s each on one H200.", "relaxations of the film with the guest taken out, in r²SCAN at the searches' cutoff, in our DFT code, 3 runs (143 atoms): 658 to 2,288 s each on 4 vCPUs (Intel Xeon).", "single points in HSE06, then DD-PBE0, with the search for lower states, in our DFT code, 9 runs (144 atoms): 15 to 30 s each on one H100.", "relaxations at each charge, in r²SCAN at the searches' cutoff, in our DFT code, 3 runs (144 atoms): 51 to 212 s each on 4 vCPUs (AMD EPYC 9755).", "single points in r²SCAN, with the search for lower states, in our DFT code, 2 runs (143 atoms): 54 to 88 s each on 8 vCPUs (AMD EPYC).", "the free atom in r²SCAN, in our DFT code (1 atoms): 54 s on 8 vCPUs (AMD EPYC).", "the free atom in r²SCAN+rVV10, in our DFT code (1 atoms): 56 s on 8 vCPUs (AMD EPYC).", "the free atom in PBEsol, in our DFT code (1 atoms): 7 s on 8 vCPUs (AMD EPYC).", "the free atom in HSE06, in our DFT code (1 atoms): 33 s on 8 vCPUs (AMD EPYC).", "the free atom in DD-PBE0, in our DFT code (1 atoms): 41 s on 8 vCPUs (AMD EPYC).", "the guest's own crystal, relaxed in r²SCAN, in our DFT code (1 atoms): 35 s on 8 vCPUs (AMD EPYC).", "the guest's own crystal, relaxed in r²SCAN+rVV10, in our DFT code (1 atoms): 47 s on 8 vCPUs (AMD EPYC).", "the guest's own crystal, relaxed in PBEsol, in our DFT code (1 atoms): 14 s on 8 vCPUs (AMD EPYC)."]}